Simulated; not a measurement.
{"material": "GeBi₂Te₄ on PtSe₂", "family": "stacked monolayers of unlike semiconductors", "design": {"first": "PtSe2", "second": "GeBi2Te4"}, "what": "The band offsets of one monolayer on another. The barrier for an electron is the second sheet's conduction edge less the first's, and for a hole the first's valence edge less the second's. Where a sheet's two faces are of different elements, the one named last faces the other sheet. A polar sheet's free structure may be given either way up. No sheet's stability was tested. Structures are Cartesian, in Å.", "method": "The programs are VASP 6.6.1 (our patched build r9) and our DFT code, both without spin polarisation. Each free sheet is relaxed in r²SCAN+rVV10 in VASP, within its structure type, after a rough relaxation in PBEsol. Its band edges against the vacuum are from HSE06 in VASP, plus a shift by spin–orbit coupling. Its r²SCAN edges, which are given for comparison, are also VASP's, without the coupling. For PtSe₂, the spin–orbit shift is from r²SCAN in VASP. For GeBi₂Te₄, the spin–orbit shift is the difference between HSE06's bands with and without the coupling, in our DFT code. That sheet's bands are then interpolated onto a finer k-mesh, with the help of r²SCAN's bands with the coupling, also from our DFT code. A slightly strained common cell gives the spacing, the binding and the dipole that joining makes, which is added to the offsets. The stack is relaxed in r²SCAN+rVV10 in VASP, with no dipole correction. Its binding and dipole are from single points in r²SCAN+rVV10 in our DFT code, with a dipole correction and without spin–orbit coupling. The common cell stands for a twisted or incommensurate stack, on which the spacing and binding depend. The sheets' mixing of states and screening of each other are left out, as are excitons, and an alloy is one ordered cell. The check against measurements used only VASP, with spin–orbit shifts from r²SCAN, so the steps in our DFT code are untested against measurement.", "check_against_measurements": {"summary": "No barrier for electrons was scored against a measurement in this family. Five between dichalcogenides of Mo, W or Pt were missed by 0.07 eV on average (Baranowski 2017, Li 2021, Catanzaro 2023, Zhao 2024, Zhang 2025). The one that was found for another sheet, from MoS₂ into BN, is converted from two measurements for holes that disagree (Xing 2020, Huberich 2026), and the calculation is 1.3 eV under their mean. The barrier for holes failed its check, mostly through doubtful measurements that it missed by up to 2.8 eV, as from WSe₂ into SnS₂ (Zribi 2019). It was 0.4 to 0.5 eV too small into BN from three dichalcogenides (Ulstrup 2019, Sushko 2020, Magorrian 2022), and 0.4 too large from MoSe₂ into PbI₂ (Xiao 2020). From WS₂ into GaS it is 0.97 eV, against 0.58 for stoichiometric GaS and 0.92 for a sulphur-poor film (Lu 2021). The least change below is a guess from those misses. No binding energy was checked.", "properties": {"barrier for electrons": {"bar": "unchecked", "least_change_taken_as_resolved": "0.6 eV"}}, "failed": {"barrier for holes": "an error in a change of 1.12 eV, against a bar of 0.35 and 1.07 for predicting no change, mostly through three doubtful measurements among nine"}}, "caution": "Some of these results are doubtful; see the notes after them.", "first": {"name": "PtSe2", "formula": "PtSe2", "structure_type": "octahedra, like CdI₂", "edges_against_the_facing_vacuum_eV": {"r2SCAN": {"valence": -5.928, "conduction": -4.34}, "HSE06": {"valence": -6.099, "conduction": -4.167}, "HSE06_with_spin_orbit_shift": {"valence": -5.895, "conduction": -4.154}}, "edges_in_this_cell's_zone": ["Γ", "0.49 Å⁻¹ from Γ"], "gap_eV": 1.741, "least_direct_gap_eV": 2.075, "vacuum_rise_from_far_to_facing_side_eV": 0.0, "before_relaxing": {"symbols": ["Se", "Pt", "Se"], "cell": [[3.6608, 0.0, 0.0], [-1.8304, 3.170346, 0.0], [0.0, 0.0, 16.888908]], "positions": [[-0.0, 2.113564, 7.0], [0.0, 0.0, 8.444454], [1.8304, 1.056782, 9.888908]]}, "relaxed": {"symbols": ["Se", "Pt", "Se"], "cell": [[3.688999, 0.0, 0.0], [-1.844499, 3.194767, 0.0], [0.0, 0.0, 16.65252]], "positions": [[-0.0, 2.129845, 7.0], [-0.0, 0.0, 8.32626], [1.844499, 1.064922, 9.65252]]}}, "second": {"name": "GeBi2Te4", "formula": "GeBi2Te4", "structure_type": "seven planes, like GeBi₂Te₄", "edges_against_the_facing_vacuum_eV": {"r2SCAN": {"valence": -5.325, "conduction": -4.1}, "HSE06": {"valence": -5.469, "conduction": -4.064}, "HSE06_with_spin_orbit_shift": {"valence": -5.32, "conduction": -4.788}}, "edges_in_this_cell's_zone": ["0.39 Å⁻¹ from Γ", "Γ"], "gap_eV": 0.532, "least_direct_gap_eV": 0.641, "vacuum_rise_from_far_to_facing_side_eV": -0.0, "before_relaxing": {"symbols": ["Ge", "Te", "Te", "Bi", "Bi", "Te", "Te"], "cell": [[4.359044, 0.0, 0.0], [-2.179522, 3.775043, 0.0], [0.0, 0.0, 25.003277]], "positions": [[0.0, -0.0, 12.501639], [0.0, 2.516695, 10.839221], [2.179522, 1.258348, 14.164056], [2.179522, 1.258348, 8.738239], [0.0, 2.516695, 16.265038], [0.0, -0.0, 7.0], [0.0, -0.0, 18.003277]]}, "relaxed": {"symbols": ["Ge", "Te", "Te", "Bi", "Bi", "Te", "Te"], "cell": [[4.322099, 0.0, 0.0], [-2.161049, 3.743047, 0.0], [0.0, 0.0, 25.002492]], "positions": [[0.0, 0.0, 12.501247], [0.0, 2.495365, 10.846058], [2.161049, 1.247682, 14.156435], [2.161049, 1.247682, 8.742916], [-0.0, 2.495365, 16.259577], [0.0, 0.0, 7.000001], [0.0, 0.0, 18.002493]]}}, "alignment": "type I, with both carriers lowest in GeBi₂Te₄", "barriers_from_first_into_second_eV": {"electron": -0.761, "hole": -0.448}, "stack": {"principal_strains": [[0.0074, 0.0074], [-0.0072, -0.0072]], "spacing_A": 3.465, "rigid_binding_meV_per_A2": 14.94, "rise_of_second_sheet_by_the_dipole_eV": -0.127, "before_relaxing": {"symbols": ["Se", "Pt", "Se", "Se", "Pt", "Se", "Se", "Pt", "Se", "Se", "Pt", "Se", "Ge", "Te", "Te", "Bi", "Bi", "Te", "Te", "Ge", "Te", "Te", "Bi", "Bi", "Te", "Te", "Ge", "Te", "Te", "Bi", "Bi", "Te", "Te"], "cell": [[7.432243, 0.0, 0.0], [-3.716121, 6.436511, 0.0], [0.0, 0.0, 31.084012]], "positions": [[-0.0, 2.145504, 7.0], [0.0, 0.0, 8.32626], [1.85806, 1.072751, 9.65252], [-1.858061, 5.363759, 7.0], [-1.858061, 3.218255, 8.32626], [-0.0, 4.291007, 9.65252], [3.716121, 2.145504, 7.0], [3.716122, 0.0, 8.32626], [5.574182, 1.072751, 9.65252], [1.858061, 5.363759, 7.0], [1.858061, 3.218255, 8.32626], [3.716121, 4.291007, 9.65252], [4.026122, 2.315504, 18.582766], [2.787415, 0.17, 20.237955], [1.548708, 2.315504, 16.927578], [1.548708, 2.315504, 22.341097], [2.787415, 0.17, 14.824436], [4.026122, 2.315504, 24.084012], [4.026122, 2.315504, 13.08152], [0.31, 4.461007, 18.582766], [-0.928707, 2.315503, 20.237955], [-2.167413, 4.461007, 16.927578], [-2.167413, 4.461007, 22.341097], [-0.928707, 2.315503, 14.824436], [0.31, 4.461007, 24.084012], [0.31, 4.461007, 13.08152], [0.31, 0.17, 18.582766], [2.787415, 4.461007, 20.237955], [5.26483, 0.17, 16.927578], [5.26483, 0.17, 22.341097], [2.787415, 4.461007, 14.824436], [0.31, 0.17, 24.084012], [0.31, 0.17, 13.08152]]}, "relaxed": {"symbols": ["Se", "Pt", "Se", "Se", "Pt", "Se", "Se", "Pt", "Se", "Se", "Pt", "Se", "Ge", "Te", "Te", "Bi", "Bi", "Te", "Te", "Ge", "Te", "Te", "Bi", "Bi", "Te", "Te", "Ge", "Te", "Te", "Bi", "Bi", "Te", "Te"], "cell": [[7.432243, 0.0, 0.0], [-3.716121, 6.436511, 0.0], [0.0, 0.0, 31.129443]], "positions": [[-0.00101, 2.146363, 7.00179], [0.001376, 0.000761, 8.315977], [1.860889, 1.074514, 9.630173], [-1.857213, 5.363238, 7.001885], [5.569853, 3.215903, 8.310884], [-0.007039, 4.287008, 9.60418], [3.712548, 2.143287, 7.0], [3.716664, 0.001091, 8.31307], [5.578141, 1.069378, 9.631548], [1.860987, 5.365367, 7.002194], [1.859028, 3.218034, 8.312689], [3.71491, 4.296007, 9.631591], [4.029465, 2.319226, 18.613248], [2.787858, 0.170111, 20.262966], [1.546431, 2.313712, 16.959801], [1.549582, 2.314662, 22.376174], [2.785962, 0.17591, 14.848367], [4.025959, 2.315462, 24.129443], [4.022893, 2.316202, 13.07545], [0.309649, 4.457043, 18.61324], [-0.928419, 2.316618, 20.264102], [-2.164536, 4.462309, 16.960671], [-2.167127, 4.461846, 22.376198], [-0.931315, 2.309498, 14.849848], [0.310232, 4.461405, 24.12927], [0.319696, 4.465489, 13.112334], [0.30664, 0.169018, 18.613343], [2.787333, 4.461048, 20.264385], [5.26574, 0.170898, 16.958147], [5.263817, 0.169579, 22.376224], [2.791675, 4.461119, 14.849767], [0.309597, 0.170033, 24.1294], [0.305444, 0.165988, 13.079973]]}}, "notes_on_the_results": {"warnings": ["One barrier is too near zero for this method to settle the type of alignment."]}, "run_times": ["HSE06 bands of a free sheet in our DFT code, on 12×12 k-points (7 atoms): 44 s on 16 vCPUs (Intel Xeon).", "HSE06 bands of a free sheet with spin–orbit coupling in our DFT code, on 12×12 k-points (7 atoms): 2,138 s on 16 vCPUs (Intel Xeon).", "r²SCAN bands of a free sheet with spin–orbit coupling in our DFT code, on 24×24 k-points (7 atoms): 29 s on 16 vCPUs (Intel Xeon).", "single point in r²SCAN+rVV10, in our DFT code, 3 runs (12 to 33 atoms): 14 to 66 s each on 8 vCPUs (AMD EPYC, Intel Xeon)."]}